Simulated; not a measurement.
{"formula": "Ca2Al2O5", "space_group": "Ima2", "property": "Seebeck coefficient against doping and temperature", "of": {"carriers": "electrons"}, "method": {"name": "Boltzmann equation at a constant relaxation time, on r²SCAN's bands with spin–orbit coupling", "program": "The DFT code and BoltzTraP2 26.3.1", "known_error": "In our only tests with gaps over 1 eV in r²SCAN, on three oxides and TiCoSb, whose gaps reach 2.2 eV, it fell short of all 14 measured coefficients, typically by a third."}, "notes": ["BoltzTraP2 interpolated the bands from 191 k-points that symmetry leaves distinct, and misses further points near the edges by about 1 meV.", "Each mass is that of one parabolic band with as many electrons and the same conductivity or Seebeck coefficient.", "The values without an axis are for grains of all orientations side by side.", "While one sign of carrier conducts, the coefficient depends on how the relaxation time changes with energy, and not on its length. The second set of values has scattering in proportion to the density of states, which in doped crystals missed measurements by more, nearly always falling short, and sometimes had the wrong sign.", "The highest power factor is sought among the dopings of 10¹⁷ to 10²¹ per cm³ that give the coefficient the carriers' own sign, and leave the Fermi level within 0.5 eV of the gap.", "Doping only moves the Fermi level in the static crystal's bands, which is crude at 10²¹ per cm³. Phonon drag and polarons are left out, and whether the crystal can be so doped or so heated isn't calculated.", "The remaining notes are on the crystal's structure and ground state.", "The measured crystal that matches it was made under high pressure, and may be only metastable at normal pressure.", "The gap in r²SCAN is typically 20 to 30% too narrow, by our tests."], "caution": "Some of these results are doubtful; see the notes after them.", "structure": {"cell": {"a": 14.376, "b": 5.403, "c": 5.227}, "sites": [["Ca", "8c", 0.1073, 0.0245, 0], ["Al", "4a", 0, 0, 0.4937], ["Al", "4b", 0.25, 0.5745, 0.043], ["O", "4b", 0.25, 0.6364, 0.3795], ["O", "8c", 0.0103, 0.7477, 0.2448], ["O", "8c", 0.1412, 0.0561, 0.4794]], "relaxed_in": "r²SCAN", "starting_structure": "a measured one from the Crystallography Open Database"}, "values": {"net_doping_per_cm3": [1e+18, 1e+19, 1e+20, 1e+21], "seebeck_coefficient_microvolt_per_K": {"300 K": [-402, -211, -68, null], "600 K": [-492, -297, -124, null], "900 K": [-547, -350, -166, null]}, "seebeck_coefficient_with_scattering_by_density_of_states_microvolt_per_K": {"300 K": [-350, -166, -41, null], "600 K": [-440, -246, -82, null], "900 K": [-491, -295, -115, null]}, "seebeck_coefficient_by_axis_microvolt_per_K": {"a": {"300 K": [-400, -210, -66, null], "600 K": [-490, -294, -120, null], "900 K": [-540, -344, -158, null]}, "b": {"300 K": [-402, -212, -69, null], "600 K": [-494, -298, -126, null], "900 K": [-549, -353, -170, null]}, "c": {"300 K": [-402, -212, -69, null], "600 K": [-494, -298, -126, null], "900 K": [-549, -353, -170, null]}}, "conductivity_over_relaxation_time_1e18_per_ohm_m_s": {"300 K": [0.056, 0.55, 5.2, null], "600 K": [0.053, 0.53, 5.0, null], "900 K": [0.05, 0.5, 4.7, null]}, "conductivity_over_relaxation_time_by_axis_1e18_per_ohm_m_s": {"a": {"300 K": [0.054, 0.53, 4.9, null], "600 K": [0.051, 0.5, 4.6, null], "900 K": [0.047, 0.46, 4.3, null]}, "b": {"300 K": [0.055, 0.55, 5.1, null], "600 K": [0.053, 0.52, 5.0, null], "900 K": [0.05, 0.5, 4.8, null]}, "c": {"300 K": [0.059, 0.58, 5.5, null], "600 K": [0.056, 0.56, 5.3, null], "900 K": [0.053, 0.53, 5.1, null]}}, "fermi_level_above_the_conduction_band_bottom_eV": {"300 K": [-0.06, 0.01, 0.15, null], "600 K": [-0.17, -0.04, 0.13, null], "900 K": [-0.3, -0.12, 0.1, null]}, "conductivity_mass_in_electron_masses": {"300 K": [0.5, 0.51, 0.55, null], "600 K": [0.53, 0.53, 0.57, null], "900 K": [0.56, 0.57, 0.6, null]}, "seebeck_mass_in_electron_masses": {"300 K": [0.49, 0.49, 0.5, null], "600 K": [0.5, 0.5, 0.51, null], "900 K": [0.5, 0.5, 0.51, null]}, "highest_power_factor_over_relaxation_time_1e10_W_per_m_K2_s": {"300 K": 2.8, "600 K": 7.7, "900 K": 13}, "doping_at_that_power_factor_per_cm3": {"300 K": 3e+19, "600 K": 8e+19, "900 K": 1e+20}, "seebeck_coefficient_at_that_power_factor_microvolt_per_K": {"300 K": -131, "600 K": -136, "900 K": -145}, "gap_of_these_bands_eV": 4.34}, "ground_state": {"method": "r²SCAN", "program": "dft", "energy_above_hull_meV_per_atom": 0, "magnetic_order": "none"}, "notes_on_the_results": {"notes": ["The bands have a gap of 4.34 eV, against a gap of 4.34 eV without spin–orbit coupling.", "Within 0.3 eV of their bottom, the conduction bands have minima at Γ (one valley).", "A null Seebeck coefficient at one doping is where the Fermi level would lie over 0.5 eV beyond the gap, which wasn't calculated."]}, "run_times": {"this_property": ["r²SCAN+SOC single point with band energies, 3 runs (18 atoms, 72 k-points): from 52 s (bands at 90 k-points) to 64 s (bands at 40 k-points) on 16 vCPUs, summing to 2.8 min.", "BoltzTraP2, band interpolation and Boltzmann transport (18 atoms, 14 bands, 191 irreducible k-points): 5 s on 4 vCPUs (AMD EPYC).", "BoltzTraP2, band interpolation and search for valleys (18 atoms, 14 bands, 191 irreducible k-points): 2 s on 4 vCPUs (AMD EPYC).", "Together these used 46 vCPU-minutes."]}}